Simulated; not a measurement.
{"property": "hyperfine couplings of a paramagnetic defect, as ESR and ENDOR would see them", "host": "zinc-blende GaAs", "formula": "GaAs", "defect": "B on a site of Ga next to a vacancy of Ga", "symbol": "B_Ga–v_Ga", "charge": -2, "spin_S": "1/2", "method": "Every coupling is calculated by DFT, and not measured, in the plane-wave PAW program VASP 6.6.1 (a patched build), with the tensors as in Szász, Hornos, Marsman and Gali (Phys. Rev. B 88, 075202). Each is under its method's name: the screened hybrid HSE06; DD-PBE0, an unscreened hybrid with a share of 1/ε∞ = 0.086 of exact exchange (with ε∞ from r²SCAN in our DFT code); the meta-GGA r²SCAN; or the GGA PBEsol. With less exact exchange a trapped carrier tends to spread further. The cell has 216 sites, on r²SCAN's lattice from our DFT code, with one mean-value k-point, a cutoff of 400 eV and the PAW files As_GW, B and Ga_GW. The starting structure and the spin came from an earlier search over sites, shapes and spins, in r²SCAN and HSE06 in our DFT code. HSE06 relaxed it at that spin, aiming at forces under 0.05 eV/Å. Each method was then made self-consistent at that one structure and spin, from HSE06's orbitals. To show the one k-point's error, which is probably smaller in the hybrids, PBEsol was also run on a 2×2×2 Monkhorst–Pack mesh. The contact term includes VASP's perturbative term for the core's polarisation at B, which VASP finds with a GGA's potential in every method. It leaves out the frozen core's polarisation at As and Ga. No quadrupole coupling is given for Ga, as the field gradient there depends too much on the PAW file or on spin–orbit coupling. The calculation is scalar-relativistic, with no spin–orbit coupling, and so has no g shift and no orbital term. It has no vibrations either. Nuclear spins, moments and abundances are from EasySpin's table, after Stone (IAEA INDC(NDS)-0658 and 0650).", "lab_check": "For nuclei other than transition-metal guests' own, the method passed its check against 73 measured couplings of 45 centres: HSE06's median error in a coupling's size was 7%, with 65 within 30%. DD-PBE0's was 7%, r²SCAN's 10% and PBEsol's 19%. HSE06's median error in 16 measured quadrupole couplings' sizes was 8%, and 58 of 71 centres had the point group of their source's model. Signs weren't checked, and many of the measured values were read from abstracts or from others' tables. Another 8 measured centres have no finished calculation.", "known_error": "In tests in HSE06 on a few centres, the largest coupling of the atom with the most spin changed by up to 7% in a cell twice as large (5 centres, in SiC, AlN, Si₃N₄ and HfO₂), by up to 3% with a higher cutoff and finer grids (9 centres), and by under 1% when relaxed further (10). In the first two of those tests, weaker couplings changed by up to 11% and 6%. All of those were at the Γ point. For five more centres in smaller cells of InGaZnO₄, In₂O₃ and ZnO, three of them at a mean-value point, the higher cutoff and finer grids changed none by over 4%. In narrower gaps the spin reaches further, and the errors are larger: for Se⁺ in Si, in PBEsol, 512 sites on a mesh changed the nearest Si's coupling by about 20%, and a weaker one by over a factor of two. Each PAW file was tested on a few small radicals or free ions, against all-electron X2C in PySCF in the same functional, with the coupling's operator by our own code. Each isotope below has VASP's error in a for the worst test with s-like spin, and for the worst with pure p or d spin, whose a comes from polarisation alone, where there was such a test. Those errors are percentages of the all-electron HSE06 value, and a positive one lies on the side away from zero. With p or d spin, much of r²SCAN's and PBEsol's difference from HSE06 in a is this error in the core's treatment, so b and the atoms' spins compare the functionals more fairly. The field gradients weren't tested in that way. Quadrupole couplings of B, Zn, Ga, Ge and In may be somewhat off. Searching 61 defects again, with three times the random moves, found a lower state at 7 of their 183 stable charges (4%).", "definitions": "Couplings are for H = S·A·I, with the state's whole spin S, and include the sign of the isotope's magnetic moment. The isotropic part a is the contact term. The axial part b is half of the dipolar principal value of largest size, so an axial tensor has a + 2b along its axis and a − b across it. At g = 2, 28.0 MHz splits a line by 1 mT. Vzz is the electric field gradient's principal value of largest size, and η is |Vxx − Vyy|/|Vzz|. In the methods other than HSE06, b and Vzz are from the principal values whose axes lie nearest to HSE06's. An atom's spin is the net spin, in electrons, of all the space that is nearer to it than to any other atom, so a vacancy's is shared among its neighbours. The parts by angular momentum are those within its PAW sphere, which misses much of a diffuse orbital and can take in some of a neighbour's. Places are in Å from the defect's middle. They and the axes are in the Cartesian frame of the primitive cell below. A small v is a vacancy.", "structure_in_HSE06": {"in_words": "One B lies on a 4-fold site of Ga, with 4 As at 2.13 to 2.16 Å. A 4-fold site of Ga is empty, 4.05 Å from the B.", "atoms_as_element_x_y_z_spin": ["B 1.43 -0.01 1.43 0.01", "As 0.21 1.23 0.21 0.57", "As -2.67 -1.19 -0.17 0.04", "As -0.17 -1.19 -2.67 0.04", "As -2.67 1.25 -2.67 0.00", "As 2.67 1.26 2.67 0.04", "As 2.64 -1.26 0.15 0.00", "As 0.15 -1.25 2.64 0.00"]}, "spin_on_all_atoms_by_element": {"HSE06": {"As": 0.88, "B": 0.01, "Ga": 0.11}, "DD-PBE0": {"As": 0.85, "B": 0.01, "Ga": 0.13}, "r²SCAN": {"As": 0.88, "B": 0.01, "Ga": 0.12}, "PBEsol": {"As": 0.83, "B": 0.01, "Ga": 0.15}, "PBEsol on the mesh": {"As": 0.82, "B": 0.01, "Ga": 0.16}}, "isotopes": {"¹¹B": {"I": "3/2", "γ/2π_MHz/T": 13.663, "Q_barn": 0.04059, "natural_abundance_percent": 80.1, "tests_on_radicals": {"with s-like spin": {"all_electron_a_in_HSE06_MHz": 375, "VASP's_error_percent": {"HSE06": 1, "r²SCAN": 2, "PBEsol": 4}}, "with pure p spin": {"all_electron_a_in_HSE06_MHz": -22.0, "VASP's_error_percent": {"HSE06": 99, "r²SCAN": -81, "PBEsol": 5}}, "VASP's_error_in_b_in_HSE06_percent": 2}}, "⁷⁵As": {"I": "3/2", "γ/2π_MHz/T": 7.315, "Q_barn": 0.314, "natural_abundance_percent": 100.0, "tests_on_radicals": {"with s-like spin": {"all_electron_a_in_HSE06_MHz": 1127, "VASP's_error_percent": {"HSE06": 2, "r²SCAN": -3, "PBEsol": 3}}, "with pure p spin": {"all_electron_a_in_HSE06_MHz": -25.0, "VASP's_error_percent": {"HSE06": 43, "r²SCAN": 218, "PBEsol": -30}}, "VASP's_error_in_b_in_HSE06_percent": 1}}, "⁶⁹Ga": {"I": "3/2", "γ/2π_MHz/T": 10.248, "Q_barn": 0.171, "natural_abundance_percent": 60.108, "tests_on_radicals": {"with s-like spin": {"all_electron_a_in_HSE06_MHz": 1783, "VASP's_error_percent": {"HSE06": 1, "r²SCAN": -4, "PBEsol": 1}}, "with pure p spin": {"all_electron_a_in_HSE06_MHz": -310, "VASP's_error_percent": {"HSE06": 6, "r²SCAN": 39, "PBEsol": 2}}, "VASP's_error_in_b_in_HSE06_percent": 3}}}, "about_the_shells": "No symmetry was imposed on the runs. The approximate point group has those of the crystal's operations that keep the nearby atoms within 0.07 Å (0.2 Å in a flexible network, if its bonds match), and the main spins and their couplings within 15%, in HSE06 or on a mesh if one was run. Spins and tensors are averaged over it, since the supercell and its k-point often have less symmetry than the defect. Where they split like nuclei by more than that, the group found is too low. A shell is the nuclei of one element that lie about as far from the defect's middle and whose principal values match within about 5% of the largest, by symmetry or by chance. Its values are their mean, and its place, neighbours and axis are those of one of them. Only the defect's own atoms, those with the most spin and the most strongly coupled are given, and none that lies nearly as close to the defect's image in the next cell. The values are for one frozen structure, whose spin can be gathered on fewer atoms than ESR finds. A real centre that hops or tunnels between like distortions shows their average, and one on another of the host's sites may differ.", "approximate_point_group": "Cs", "shells": [{"nucleus": "¹¹B", "count": 1, "role": "the defect's own", "place_Å": "1.43 -0.01 1.43", "from_the_nearest_atom_with_the_most_spin_Å": 2.13, "neighbours": "4 As at 2.13 to 2.16 Å", "spin_on_each_atom": {"HSE06": 0.013, "DD-PBE0": 0.014, "r²SCAN": 0.009, "PBEsol": 0.015, "PBEsol on the mesh": 0.014}, "spin_in_its_sphere_in_HSE06": {"s": -0.002, "p": -0.002}, "isotropic_a_MHz": {"HSE06": -8.57, "DD-PBE0": -6.41, "r²SCAN": -6.79, "PBEsol": -4.12, "PBEsol on the mesh": -3.38}, "core's_part_of_a_in_HSE06_MHz": 0.1, "axial_b_MHz": {"HSE06": 1.33, "DD-PBE0": 1.15, "r²SCAN": 1.22, "PBEsol": 0.96, "PBEsol on the mesh": 0.89}, "principal_values_in_HSE06_MHz": [-10.1, -9.73, -5.91], "axis_of_b_in_HSE06": "0.66 -0.38 0.66", "quadrupole_coupling_eQVzz/h_MHz": {"HSE06": 0.18, "DD-PBE0": 0.2, "r²SCAN": 0.2, "PBEsol": 0.2, "PBEsol on the mesh": 0.23}}, {"nucleus": "⁷⁵As", "count": 1, "role": "the one with the most spin in HSE06", "place_Å": "0.21 1.23 0.21", "neighbours": "1 B at 2.13 Å and 2 Ga at 2.50 Å", "spin_on_each_atom": {"HSE06": 0.566, "DD-PBE0": 0.467, "r²SCAN": 0.504, "PBEsol": 0.38, "PBEsol on the mesh": 0.352}, "spin_in_its_sphere_in_HSE06": {"s": 0.018, "p": 0.285, "d": -0.001}, "isotropic_a_MHz": {"HSE06": 294, "DD-PBE0": 215, "r²SCAN": 256, "PBEsol": 196, "PBEsol on the mesh": 182}, "axial_b_MHz": {"HSE06": 191, "DD-PBE0": 158, "r²SCAN": 173, "PBEsol": 129, "PBEsol on the mesh": 118}, "principal_values_in_HSE06_MHz": [675, 105, 101], "axis_of_b_in_HSE06": "0.53 0.66 0.53", "quadrupole_coupling_eQVzz/h_MHz": {"HSE06": 82.4, "DD-PBE0": 50.5, "r²SCAN": 54.7, "PBEsol": 31.1, "PBEsol on the mesh": 26.1}, "η_in_HSE06": 0.36}, {"nucleus": "⁷⁵As", "count": 2, "place_Å": "-0.17 -1.19 -2.67", "from_the_nearest_atom_with_the_most_spin_Å": 3.78, "neighbours": "3 Ga at 2.42 to 2.45 Å", "spin_on_each_atom": {"HSE06": 0.037, "DD-PBE0": 0.045, "r²SCAN": 0.043, "PBEsol": 0.048, "PBEsol on the mesh": 0.052}, "spin_in_its_sphere_in_HSE06": {"s": 0.005, "p": 0.018, "d": 0.001}, "isotropic_a_MHz": {"HSE06": 119, "DD-PBE0": 118, "r²SCAN": 131, "PBEsol": 113, "PBEsol on the mesh": 124}, "axial_b_MHz": {"HSE06": 11.5, "DD-PBE0": 14.2, "r²SCAN": 13.5, "PBEsol": 14.9, "PBEsol on the mesh": 14.7}, "principal_values_in_HSE06_MHz": [142, 108, 106], "axis_of_b_in_HSE06": "-0.24 0.71 0.66", "quadrupole_coupling_eQVzz/h_MHz": {"HSE06": -50.0, "DD-PBE0": -45.1, "r²SCAN": -47.9, "PBEsol": -41.3, "PBEsol on the mesh": -34.6}, "η_in_HSE06": 0.28}, {"nucleus": "⁷⁵As", "count": 1, "place_Å": "2.67 1.26 2.67", "from_the_nearest_atom_with_the_most_spin_Å": 3.48, "neighbours": "1 B at 2.16 Å and 3 Ga at 2.49 Å", "spin_on_each_atom": {"HSE06": 0.038, "DD-PBE0": 0.035, "r²SCAN": 0.036, "PBEsol": 0.032, "PBEsol on the mesh": 0.03}, "spin_in_its_sphere_in_HSE06": {"s": 0.003, "p": 0.021, "d": 0.001}, "isotropic_a_MHz": {"HSE06": 70.1, "DD-PBE0": 58.5, "r²SCAN": 68.8, "PBEsol": 56.5, "PBEsol on the mesh": 56.3}, "axial_b_MHz": {"HSE06": 15.2, "DD-PBE0": 13.9, "r²SCAN": 14.9, "PBEsol": 12.2, "PBEsol on the mesh": 11.2}, "principal_values_in_HSE06_MHz": [101, 56.3, 53.4], "axis_of_b_in_HSE06": "0.65 0.39 0.65", "quadrupole_coupling_eQVzz/h_MHz": {"HSE06": 31.8, "DD-PBE0": 30.7, "r²SCAN": 31.8, "PBEsol": 26.5, "PBEsol on the mesh": 26.4}, "η_in_HSE06": 0.31}, {"nucleus": "⁷⁵As", "count": 2, "place_Å": "-0.02 4.23 2.80", "from_the_nearest_atom_with_the_most_spin_Å": 3.97, "neighbours": "4 Ga at 2.45 to 2.48 Å", "spin_on_each_atom": {"HSE06": 0.042, "DD-PBE0": 0.043, "r²SCAN": 0.043, "PBEsol": 0.042, "PBEsol on the mesh": 0.036}, "spin_in_its_sphere_in_HSE06": {"s": 0.001, "p": 0.024}, "isotropic_a_MHz": {"HSE06": 24.7, "DD-PBE0": 18.7, "r²SCAN": 27.5, "PBEsol": 19.8, "PBEsol on the mesh": 22.7}, "axial_b_MHz": {"HSE06": 16.7, "DD-PBE0": 17.0, "r²SCAN": 17.3, "PBEsol": 16.3, "PBEsol on the mesh": 13.4}, "principal_values_in_HSE06_MHz": [58.1, 8.43, 7.41], "axis_of_b_in_HSE06": "0.39 0.66 0.64", "quadrupole_coupling_eQVzz/h_MHz": {"HSE06": 9.71, "DD-PBE0": 9.37, "r²SCAN": 9.38, "PBEsol": 8.56, "PBEsol on the mesh": 8.01}, "η_in_HSE06": 0.6}, {"nucleus": "⁶⁹Ga", "count": 2, "place_Å": "-4.17 -2.72 -1.35", "from_the_nearest_atom_with_the_most_spin_Å": 6.1, "neighbours": "4 As at 2.45 to 2.49 Å", "spin_on_each_atom": {"HSE06": 0.017, "DD-PBE0": 0.018, "r²SCAN": 0.019, "PBEsol": 0.018, "PBEsol on the mesh": 0.017}, "spin_in_its_sphere_in_HSE06": {"s": 0.003, "p": 0.012, "d": 0.001}, "isotropic_a_MHz": {"HSE06": 45.3, "DD-PBE0": 42.7, "r²SCAN": 46.6, "PBEsol": 42.3, "PBEsol on the mesh": 45.0}, "axial_b_MHz": {"HSE06": 5.41, "DD-PBE0": 5.79, "r²SCAN": 5.99, "PBEsol": 5.7, "PBEsol on the mesh": 4.88}, "principal_values_in_HSE06_MHz": [56.2, 40.2, 39.7], "axis_of_b_in_HSE06": "0.54 0.60 0.58"}, {"nucleus": "⁶⁹Ga", "count": 2, "place_Å": "1.40 2.73 -1.40", "from_the_nearest_atom_with_the_most_spin_Å": 2.5, "neighbours": "4 As at 2.44 to 2.50 Å", "spin_on_each_atom": {"HSE06": 0.013, "DD-PBE0": 0.014, "r²SCAN": 0.011, "PBEsol": 0.015, "PBEsol on the mesh": 0.014}, "spin_in_its_sphere_in_HSE06": {"s": -0.003, "p": 0.002, "d": 0.008}, "isotropic_a_MHz": {"HSE06": -44.2, "DD-PBE0": -32.2, "r²SCAN": -33.7, "PBEsol": -18.5, "PBEsol on the mesh": -14.3}, "axial_b_MHz": {"HSE06": 3.71, "DD-PBE0": 3.53, "r²SCAN": 3.2, "PBEsol": 3.18, "PBEsol on the mesh": 2.87}, "principal_values_in_HSE06_MHz": [-49.7, -46.2, -36.8], "axis_of_b_in_HSE06": "0.51 0.65 -0.57"}, {"nucleus": "⁶⁹Ga", "count": 1, "place_Å": "4.19 -0.01 4.19", "from_the_nearest_atom_with_the_most_spin_Å": 5.76, "neighbours": "4 As at 2.45 to 2.49 Å", "spin_on_each_atom": {"HSE06": 0.018, "DD-PBE0": 0.017, "r²SCAN": 0.018, "PBEsol": 0.015, "PBEsol on the mesh": 0.016}, "spin_in_its_sphere_in_HSE06": {"s": 0.003, "p": 0.013, "d": 0.001}, "isotropic_a_MHz": {"HSE06": 35.7, "DD-PBE0": 33.1, "r²SCAN": 34.8, "PBEsol": 36.6, "PBEsol on the mesh": 37.1}, "axial_b_MHz": {"HSE06": 5.83, "DD-PBE0": 5.23, "r²SCAN": 5.79, "PBEsol": 4.55, "PBEsol on the mesh": 4.57}, "principal_values_in_HSE06_MHz": [47.3, 30.1, 29.6], "axis_of_b_in_HSE06": "-0.56 0.60 -0.56"}], "agreement_between_methods": {"about": "Each is against HSE06. The overlap is 1 − Σ|s − s′|/Σ(|s| + |s′|) over all atoms, and is 1 where their spins are the same. The counts and the mean are over the shells above that have a principal value of 5 MHz or more in HSE06, and the mean is of the changes' sizes, in the principal value whose axis lies nearest to that of HSE06's largest.", "DD-PBE0": {"overlap_of_the_atoms'_spins": 0.9, "shells_with_the_same_sign_of_a": "8 of 8", "same_strongest_shell": true, "mean_change_in_the_largest_principal_value_percent": 14}, "r²SCAN": {"overlap_of_the_atoms'_spins": 0.93, "shells_with_the_same_sign_of_a": "8 of 8", "same_strongest_shell": true, "mean_change_in_the_largest_principal_value_percent": 10}, "PBEsol": {"overlap_of_the_atoms'_spins": 0.81, "shells_with_the_same_sign_of_a": "8 of 8", "same_strongest_shell": true, "mean_change_in_the_largest_principal_value_percent": 22}}, "host_crystal": {"space_group": "F-43m", "primitive_cell_Å": ["2.8340 -2.8341 0.0000", "-2.8340 0.0000 -2.8340", "2.8340 2.8341 0.0000"], "supercell_matrix": [[3, 6, 3], [3, 0, 3], [3, 0, -3]], "nearest_image_Å": 17}, "run_times": ["a rough start in PBEsol or PBEsol+U, an HSE06 relaxation, and the couplings in HSE06 and then in the three other methods, and in PBEsol on a mesh, in VASP (215 atoms): 6,774 s on 32 vCPUs (AMD EPYC)."]}